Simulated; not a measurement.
{"material": "amorphous Sc₀.₇Zr₀.₃O₁.₂N₀.₃ on GaN", "family": "amorphous insulators on GaN and silicon carbide", "design": {"channel": "GaN", "host": "Sc", "guest": "Zr", "share": 0.3, "nitrogen": 0.2}, "what": "one cell of amorphous Sc₀.₇Zr₀.₃O₁.₂N₀.₃", "formula": "Sc28Zr12N12O48", "method": "Quenched from the melt with the learned potential PET-MAD, which also gave the vibrations, and relaxed with its cell in r²SCAN (our DFT code). The gap with vibrations is from one snapshot, so its difference from the gap at rest is noisy. A gap is at Γ. It passes over one filled level for every 20 anions, and up to as many empty ones that are spread over fewer than ten atoms. The optical permittivity is from r²SCAN in VASP.", "check_against_measurements": {"summary": "Barriers for holes were compared with 18 photoemission values from three groups, mostly of simple oxides on GaN. A change of insulator within one group's values was 0.63 eV off, against 1.03 eV for predicting no change, but among the metal oxides alone it was hardly better than predicting no change. Barriers for electrons failed the same check (1.6 eV off, no better than no change), and oxynitrides, the interface's own dipole and the other properties are unchecked.", "properties": {"barrier for holes": {"bar": "missed, with an error in a change of 0.63 eV, where 0.5 was allowed and predicting no change gives 1.03", "least_change_taken_as_resolved": "0.65 eV"}}, "failed": {"barrier for electrons": "an error in a change of 1.63 eV, against a bar of 0.50 and 1.60 for predicting no change"}}, "known_limit": "Against 12 measured cases on GaN and SiC, ten of this method's conduction edges were within about 0.8 eV, as often high as low. MgO's was about 3 eV too low, and that of an oxide of Al and Ti 1.5 eV too high. So a change in the barrier for electrons between insulators was no better than predicting none.", "caveats": ["By our own rule, a cell is partly crystallised if its cations' strongest Bragg peak is over half a perfect crystal's. Glassy ones have 0.15 to 0.4 of it, and some lie between.", "The hybrid's gaps of these glasses can miss those of real films by about 2 eV either way. Silica's is 9.9 eV against a measured 8.9 (Afanas'ev and Stesmans, 2000), and MgO's barriers on GaN are 2.3 eV for holes and 0.1 for electrons, against a measured 1.2 and 2.8 (Supardan and colleagues, 2019)."], "quench_ps": 13.8, "partly_crystallised": false, "density_g_cm3": 4.224, "optical_permittivity_zz": 4.921, "gap_ev": {"r2scan": 3.288, "hse06": 4.158, "dielectric_dependent_pbe0": 4.527, "dielectric_dependent_pbe0_with_vibrations": 4.284}, "cations": {"Sc": {"anions_around": 5.786, "median_bond_angstrom": 2.134}, "Zr": {"anions_around": 5.833, "median_bond_angstrom": 2.109}}, "largest_force_left_ev_angstrom": 0.04, "structure_from_learned_potential": {"lattice_angstrom": [[10.934, 0.0, 0.0], [0.0, 10.934, 0.0], [0.0, 0.0, 10.934]], "sites_fractional": [["O", 0.2251, 0.2999, 0.9595], ["Zr", 0.5531, 0.393, 0.554], ["N", 0.0879, 0.4073, 0.7314], ["O", 0.2586, 0.9769, 0.544], ["Sc", 0.3352, 0.0742, 0.1932], ["Zr", 0.7218, 0.8155, 0.9366], ["N", 0.7853, 0.7811, 0.5786], ["Sc", 0.956, 0.5381, 0.9593], ["O", 0.5682, 0.7927, 0.7833], ["O", 0.1594, 0.2202, 0.5271], ["Sc", 0.2096, 0.1145, 0.9382], ["N", 0.4663, 0.4401, 0.3922], ["Zr", 0.3299, 0.344, 0.8044], ["O", 0.2612, 0.1754, 0.7578], ["N", 0.7334, 0.0345, 0.5129], ["Sc", 0.6683, 0.9255, 0.6555], ["Sc", 0.4974, 0.8135, 0.1214], ["Sc", 0.0452, 0.0124, 0.1921], ["N", 0.9502, 0.0613, 0.3549], ["Sc", 0.4814, 0.6207, 0.755], ["O", 0.9354, 0.7662, 0.3392], ["O", 0.9228, 0.0991, 0.0851], ["Zr", 0.0561, 0.3798, 0.4605], ["Sc", 0.9523, 0.9759, 0.9226], ["N", 0.9206, 0.2653, 0.5919], ["O", 0.5858, 0.4403, 0.1453], ["O", 0.1695, 0.7389, 0.1522], ["O", 0.0123, 0.1511, 0.8651], ["O", 0.0666, 0.8624, 0.8125], ["Zr", 0.8846, 0.4213, 0.6902], ["Zr", 0.8852, 0.2575, 0.9775], ["O", 0.0249, 0.9115, 0.562], ["Sc", 0.6015, 0.0016, 0.3802], ["N", 0.8528, 0.8722, 0.0598], ["N", 0.7098, 0.1967, 0.0157], ["N", 0.5936, 0.9494, 0.0059], ["O", 0.0674, 0.6858, 0.6506], ["O", 0.2236, 0.476, 0.4912], ["O", 0.3814, 0.0797, 0.0067], ["Zr", 0.183, 0.787, 0.9823], ["Sc", 0.0403, 0.6729, 0.4546], ["Sc", 0.7493, 0.0346, 0.1304], ["Sc", 0.3904, 0.072, 0.638], ["O", 0.8362, 0.6685, 0.8523], ["O", 0.1718, 0.1456, 0.1294], ["O", 0.3653, 0.8018, 0.9856], ["Zr", 0.152, 0.332, 0.134], ["O", 0.6677, 0.3041, 0.4358], ["Sc", 0.6963, 0.5165, 0.0074], ["Sc", 0.5459, 0.5781, 0.282], ["O", 0.1661, 0.3088, 0.3178], ["O", 0.9267, 0.5302, 0.5296], ["O", 0.2138, 0.7438, 0.4617], ["O", 0.2972, 0.9392, 0.7751], ["O", 0.4346, 0.237, 0.5632], ["O", 0.4721, 0.3107, 0.9109], ["O", 0.1036, 0.6355, 0.9093], ["Sc", 0.3597, 0.6001, 0.5132], ["Sc", 0.0794, 0.2246, 0.7004], ["O", 0.9113, 0.3373, 0.3467], ["O", 0.448, 0.9354, 0.2571], ["O", 0.534, 0.0568, 0.7662], ["Sc", 0.2564, 0.6178, 0.2467], ["O", 0.1216, 0.9557, 0.0185], ["O", 0.8511, 0.5896, 0.101], ["Zr", 0.5564, 0.1408, 0.9374], ["O", 0.4118, 0.6966, 0.3608], ["Sc", 0.175, 0.5701, 0.7527], ["Zr", 0.1853, 0.8438, 0.6555], ["O", 0.5586, 0.5584, 0.9085], ["Zr", 0.8209, 0.1878, 0.4404], ["O", 0.4119, 0.2091, 0.2838], ["O", 0.3214, 0.5234, 0.8732], ["O", 0.7142, 0.8913, 0.2875], ["Sc", 0.5747, 0.2964, 0.2755], ["O", 0.3145, 0.6931, 0.6831], ["N", 0.8334, 0.4148, 0.8796], ["Sc", 0.421, 0.4927, 0.0276], ["O", 0.6735, 0.1372, 0.2723], ["Sc", 0.8625, 0.9064, 0.4424], ["O", 0.7123, 0.4604, 0.6313], ["O", 0.2713, 0.4692, 0.1421], ["O", 0.4253, 0.6354, 0.1461], ["O", 0.0643, 0.5419, 0.3189], ["O", 0.5473, 0.6082, 0.5688], ["Sc", 0.9059, 0.4854, 0.2456], ["Sc", 0.7358, 0.6132, 0.5174], ["Sc", 0.452, 0.907, 0.8644], ["Sc", 0.3193, 0.3108, 0.4231], ["O", 0.2085, 0.9871, 0.3075], ["Sc", 0.8047, 0.7515, 0.2035], ["O", 0.4883, 0.9442, 0.5209], ["O", 0.7281, 0.5953, 0.3312], ["N", 0.8093, 0.9218, 0.8003], ["O", 0.4096, 0.455, 0.6709], ["Zr", 0.908, 0.7792, 0.721], ["Sc", 0.3426, 0.874, 0.4044], ["O", 0.6487, 0.7067, 0.0938], ["Sc", 0.1081, 0.052, 0.4558], ["N", 0.9799, 0.3843, 0.0884]]}, "structure_after_r2scan": {"lattice_angstrom": [[10.898, 0.025, 0.302], [0.025, 10.956, -0.131], [0.302, -0.131, 10.841]], "sites_fractional": [["O", 0.2207, 0.2915, 0.9605], ["Zr", 0.549, 0.3949, 0.5541], ["N", 0.0682, 0.4147, 0.7579], ["O", 0.2604, 0.9736, 0.5543], ["Sc", 0.336, 0.078, 0.1968], ["Zr", 0.7097, 0.8033, 0.9307], ["N", 0.7843, 0.7799, 0.5713], ["Sc", 0.9795, 0.5207, 0.9459], ["O", 0.5578, 0.796, 0.7791], ["O", 0.1612, 0.2244, 0.5299], ["Sc", 0.2083, 0.1021, 0.9331], ["N", 0.4628, 0.4502, 0.3933], ["Zr", 0.3344, 0.3452, 0.8194], ["O", 0.2641, 0.1792, 0.7551], ["N", 0.7337, 0.0407, 0.5188], ["Sc", 0.6644, 0.9219, 0.6566], ["Sc", 0.4909, 0.8119, 0.1303], ["Sc", 0.047, 0.0146, 0.1955], ["N", 0.9571, 0.069, 0.3657], ["Sc", 0.4754, 0.6247, 0.7598], ["O", 0.9457, 0.7739, 0.3281], ["O", 0.9163, 0.0921, 0.0936], ["Zr", 0.051, 0.3847, 0.4629], ["Sc", 0.9414, 0.9691, 0.9218], ["N", 0.9224, 0.2735, 0.5962], ["O", 0.5874, 0.4443, 0.1389], ["O", 0.1422, 0.7251, 0.13], ["O", 0.0108, 0.1449, 0.8646], ["O", 0.0517, 0.8592, 0.8083], ["Zr", 0.8701, 0.427, 0.7026], ["Zr", 0.8865, 0.2492, 0.9844], ["O", 0.0303, 0.8976, 0.5526], ["Sc", 0.6078, 0.0048, 0.3851], ["N", 0.8406, 0.8633, 0.0477], ["N", 0.7087, 0.185, 0.0169], ["N", 0.5873, 0.9411, 0.0075], ["O", 0.0788, 0.6873, 0.6368], ["O", 0.2084, 0.4857, 0.5125], ["O", 0.381, 0.0797, 0.0046], ["Zr", 0.1803, 0.7845, 0.967], ["Sc", 0.044, 0.6822, 0.4482], ["Sc", 0.7407, 0.0266, 0.1292], ["Sc", 0.396, 0.0785, 0.6368], ["O", 0.8342, 0.6487, 0.832], ["O", 0.1712, 0.1417, 0.1327], ["O", 0.3634, 0.7963, 0.9944], ["Zr", 0.1517, 0.3287, 0.1387], ["O", 0.6701, 0.3162, 0.427], ["Sc", 0.7076, 0.5172, 0.0003], ["Sc", 0.5603, 0.5912, 0.2769], ["O", 0.173, 0.3186, 0.323], ["O", 0.9216, 0.5388, 0.5398], ["O", 0.2313, 0.7196, 0.4083], ["O", 0.2769, 0.9372, 0.8065], ["O", 0.4411, 0.2336, 0.5543], ["O", 0.4821, 0.3133, 0.9094], ["O", 0.111, 0.6369, 0.8819], ["Sc", 0.3716, 0.6023, 0.4987], ["Sc", 0.0786, 0.2361, 0.7078], ["O", 0.9141, 0.3409, 0.3478], ["O", 0.4515, 0.9446, 0.2618], ["O", 0.5312, 0.056, 0.7661], ["Sc", 0.2283, 0.6191, 0.2338], ["O", 0.1116, 0.9517, 0.0161], ["O", 0.8596, 0.5871, 0.0899], ["Zr", 0.5576, 0.1411, 0.9365], ["O", 0.472, 0.7207, 0.3858], ["Sc", 0.1839, 0.5559, 0.7164], ["Zr", 0.1829, 0.8458, 0.667], ["O", 0.5686, 0.5854, 0.9141], ["Zr", 0.8226, 0.1944, 0.4485], ["O", 0.4093, 0.2179, 0.2803], ["O", 0.334, 0.5282, 0.8778], ["O", 0.7291, 0.8981, 0.2902], ["Sc", 0.5754, 0.3009, 0.2706], ["O", 0.3166, 0.7033, 0.6708], ["N", 0.8274, 0.4037, 0.8913], ["Sc", 0.4293, 0.5087, 0.0342], ["O", 0.6679, 0.1379, 0.2739], ["Sc", 0.8655, 0.9099, 0.4391], ["O", 0.7031, 0.4502, 0.6404], ["O", 0.2688, 0.4673, 0.131], ["O", 0.4116, 0.6418, 0.1684], ["O", 0.0601, 0.5411, 0.3171], ["O", 0.5482, 0.5967, 0.581], ["Sc", 0.902, 0.4868, 0.2441], ["Sc", 0.7371, 0.6083, 0.519], ["Sc", 0.4448, 0.9108, 0.876], ["Sc", 0.3176, 0.3164, 0.4301], ["O", 0.2099, 0.9862, 0.3098], ["Sc", 0.8135, 0.7514, 0.1974], ["O", 0.4911, 0.9482, 0.5262], ["O", 0.743, 0.5882, 0.3303], ["N", 0.8007, 0.9095, 0.7986], ["O", 0.3849, 0.4518, 0.6653], ["Zr", 0.9054, 0.7692, 0.7102], ["Sc", 0.358, 0.87, 0.4085], ["O", 0.6441, 0.7048, 0.1206], ["Sc", 0.1127, 0.0503, 0.4618], ["N", 0.9829, 0.3787, 0.0873]]}, "run_times": ["r²SCAN and HSE06 on the channel's crystal in our DFT code (4 atoms): 11 s on 16 vCPUs (Intel Xeon).", "melt, quench and vibrations of the glass with PET-MAD, 6 runs (100 atoms): 1,825 to 1,915 s each on 4 vCPUs (AMD EPYC).", "r²SCAN relaxation of the glass in our DFT code, 6 runs (100 atoms): 185 to 1,062 s each on 16 vCPUs (AMD EPYC, Intel Xeon).", "levels of the glass in our DFT code, once with HSE06 and twice with dielectric-dependent PBE0, 6 runs (100 atoms): 205 to 370 s each on 16 vCPUs (AMD EPYC, Intel Xeon).", "melt and quench of the insulator on the channel with PET-MAD, 10 runs (286 atoms): 1,325 to 2,930 s each on 16 vCPUs (AMD EPYC).", "r²SCAN relaxation of the stack in our DFT code, 10 runs (376 atoms): 359 to 1,018 s each on 16 vCPUs (AMD EPYC, Intel Xeon)."]}